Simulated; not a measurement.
{"formula": "La2Ni2Cu3", "space_group": "C2/m", "property": "relaxed structure and formation energy", "method": {"name": "r²SCAN", "program": "dft", "known_error": "On alloys and other crystals with few anions or none in our tests, it missed measured formation enthalpies by 0.05 eV per atom and volumes by 1.5% on average. Its competing phases and elements may have used any of our builds. Put on one zero, their energies agreed within 0.13 meV per atom in nine of ten, but about one magnetic run in fifty ended in another state."}, "notes": ["A learned potential took the relaxation's first steps, and DFT finished it. No distortion of lower symmetry was looked for, except any that an order of spins or orbitals brings, so the crystal may be unstable against one.", "The hull is built from a list of measured and predicted phases of these elements, in the same method. Most of those were relaxed by a learned potential and then loosely by DFT, which in a few left the potential's cell as it was.", "In our tests the cohesive energies of 22 transition metals missed by 0.4 eV per atom on average, and a compound carries its elements' errors in proportion.", "The states at the Fermi level are averaged over about 0.1 eV.", "A label such as Cu1 counts that element's sites, in the structure's order.", "The formation energy is relative to double hcp La, ferromagnetic fcc Ni and fcc Cu.", "Our list of phases has no other structure of this formula, so none was compared."], "values": {"formation_energy_eV_per_atom": -0.194, "energy_above_hull_meV_per_atom": 28, "cohesive_energy_eV_per_atom": 4.32, "band_gap_eV": 0.0, "states_at_fermi_level_per_eV_per_atom": 0.4, "unenhanced_sommerfeld_coefficient_mJ_per_K2_per_mol_of_atoms": 0.93, "density_g_per_cm3": 7.89, "volume_Å3_per_atom": 17.62, "magnetic_order": "none", "dimensions_of_bonding": 3, "is_polar": false, "nearest_neighbours_Å": {"Ni–Cu": 2.45, "La–Ni": 2.74}, "neighbours": {"La": "4 Ni (1 at 2.74, 1 at 2.97 and 2 at 3.00 Å), 8 Cu at 2.92 to 3.25 Å and 3 La (1 at 3.31 and 2 at 3.73 Å)", "Ni": "5 Cu (2 at 2.45, 1 at 2.53 and 2 at 2.56 Å), 1 Ni at 2.72 Å and 4 La (1 at 2.74, 1 at 2.97 and 2 at 3.00 Å)", "Cu1": "4 Ni at 2.45 Å, 2 Cu at 2.65 Å and 6 La (4 at 3.23 and 2 at 3.25 Å) [icosahedron]", "Cu2": "3 Ni (1 at 2.53 and 2 at 2.56 Å), 3 Cu (2 at 2.61 and 1 at 2.65 Å) and 5 La (1 at 2.92, 2 at 3.17 and 2 at 3.22 Å)"}, "lowest_mixture_of_other_formulas": [{"formula": "LaCu2", "space_group": "P6/mmm", "share_of_atoms": 0.468, "formation_energy_eV_per_atom": -0.195, "structure_is_from": "the Materials Project"}, {"formula": "La7Ni16", "space_group": "I-42m", "share_of_atoms": 0.299, "formation_energy_eV_per_atom": -0.278, "structure_is_from": "the Materials Project"}, {"formula": "LaNi2Cu3", "space_group": "P6/mmm", "share_of_atoms": 0.234, "formation_energy_eV_per_atom": -0.204, "structure_is_from": "the Materials Project"}], "energy_above_that_mixture_meV_per_atom": 28}, "structure": {"cell": {"a": 9.806, "b": 4.068, "c": 6.933, "beta": 116.87}, "sites": [["La", "4i", 0.3716, 0, 0.2425], ["Ni", "4i", 0.3681, 0, 0.8116], ["Cu", "2a", 0, 0, 0], ["Cu", "4i", 0.1567, 0, 0.4273]], "relaxed_in": "r²SCAN", "before_relaxation": {"source": "a calculated one from the Alexandria database", "space_group": "C2/m", "cell": {"a": 9.842, "b": 4.097, "c": 6.972, "beta": 116.29}, "sites": [["La", "4i", 0.3705, 0, 0.2413], ["Ni", "4i", 0.3657, 0, 0.811], ["Cu", "2a", 0, 0, 0], ["Cu", "4i", 0.1528, 0, 0.4285]]}}, "notes_on_the_results": {"notes": ["The relaxed crystal is itself among the listed phases, one from Alexandria.", "No lower state came from starting with parallel or opposed spins."]}, "run_times": {"relaxation_and_ground_state": ["The learned potential PET-OMat, first guess at the structure, which DFT may not use (7 atoms): 12 s on 4 vCPUs (AMD EPYC).", "r²SCAN single point, 7 runs (7 atoms): from 14 s (72 k-points, spin-polarised) to 33 s (288 k-points, spin-polarised, light settings) on 4 vCPUs (AMD EPYC), summing to 2.8 min.", "r²SCAN single point, 4 runs (14 atoms, 144 k-points, spin-polarised, light settings): 15 to 19 s each on 16 vCPUs (AMD EPYC), summing to 66 s.", "r²SCAN relaxation, 2 runs (7 atoms): 14 s (315 k-points, 6 steps) and 16 s (720 k-points, 4 steps) on 16 vCPUs (AMD EPYC).", "r²SCAN single point with band energies (7 atoms, 400 k-points, bands at 482 k-points): 15 s on 16 vCPUs (AMD EPYC).", "Together these used 41 vCPU-minutes."]}}